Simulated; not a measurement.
{"formula": "Sr3LaFe4O12", "space_group": "Im-3m", "property": "optical response and colour of a metal", "method": {"name": "r²SCAN+U (U = 2.5 eV on Fe)", "program": "dft", "known_error": "In our tests on 21 metals, its reflectance near 633 nm missed the measured one by 4 percentage points in the median, but by 19 to 28 in copper, TiN and AuAl₂, and in an earlier test by 38 in VN."}, "notes": ["The spectrum is that of independent particles, without local fields or spin–orbit coupling. The free electrons' damping isn't calculated, but taken as 0.1 eV. The transitions between bands are smeared by 0.1 eV, and their lifetimes, which would smooth peaks and dips, are left out.", "A reflectance is a flat surface's at normal incidence, and the colour is that of its mirror reflection in daylight. They and ε are means over polarisations. The film is free-standing and has that mean ε, and the sunlight is AM1.5G. The sphere is far smaller than the wavelength, and a value for a range is a mean over photon energy.", "These are the figures of the magnetic order that is given, and can change much with that order. The plasma energy and colour can be far off if the moments are false. r²SCAN+U misplaces the f levels of La, so the transitions from or to them are unreliable.", "The lowest plasmon is taken as the first energy at which ε₁ rises through zero with an ε₂ under 2, or under 5 if that zero is sharp. The strongest peak of energy loss can lie far higher.", "The remaining notes are on the crystal's structure and ground state.", "r²SCAN+U can choose the wrong magnetic order, or give one to a crystal that really has none."], "caution": "The crystal's structure or ground state is in some doubt; see the notes after the results.", "structure": {"cell": {"a": 7.74}, "sites": [["Sr", "6b", 0, 0.5, 0.5], ["La", "2a", 0, 0, 0], ["Fe", "8c", 0.25, 0.25, 0.25], ["O", "24h", 0, 0.2465, 0.2465]], "relaxed_in": "r²SCAN+U (U = 2.5 eV on Fe)", "starting_structure": "a guess, made by putting other elements into another crystal's structure, and relaxing or resizing it with learned potentials"}, "values": {"unscreened_plasma_energy_of_free_electrons_eV": 3.19, "lowest_plasmon_eV": 1.51, "interband_onset_eV": null, "width_of_clear_window_above_plasmon_eV": 0.0, "reflectance_percent": {"450 nm": 25, "550 nm": 18, "633 nm": 15, "650 nm": 14}, "permittivity_at_633_nm": {"ε1": 3.9, "ε2": 2.4}, "interband_ε2": {"0.5 eV": 4.2, "0.75 eV": 4.5, "1 eV": 6.2, "1.25 eV": 4.6, "1.5 eV": 1.7, "2 eV": 2.4, "3 eV": 6.5, "5 eV": 1.1}, "colour_CIELAB": {"L*": 50, "a*": 0, "b*": -12, "C*": 12}, "sunlight_absorbed_by_an_opaque_piece_percent": 68, "daylight_through_a_10_nm_film_percent": 71, "absorption_of_a_small_sphere_in_water_um2_per_um3": {"400 to 700 nm": 11, "700 to 1350 nm": 20}, "mean_interband_ε2_from_800_to_2500_nm": 4.4}, "ground_state": {"method": "r²SCAN+U", "program": "dft", "energy_above_hull_meV_per_atom": 0, "magnetic_order": "ferromagnetic"}, "notes_on_the_results": {"notes": ["With the transitions between bands, the lowest plasmon lies at 1.51 eV, where the mean ε₁ rises through zero and ε₂, with the free electrons' part, is 2.0.", "Up to 8 eV, the mean ε₂ of the transitions between bands has local peaks of 6.2 at 1.0 eV, 9.2 at 3.2 eV and 3.4 at 6.3 eV. It is already over 1 at 0.3 eV, the lowest energy that is looked at, so no onset is given. It is over 1 at the plasmon, so no clear window, in which it would stay under 1, opens there.", "Between 0.5 and 5 eV, a small sphere of it in water absorbs with its most prominent peak at 3.91 eV, where its cross-section for each volume is 71 μm² per μm³ and ε is −0.60 + 3.4i. The sphere's plasmon needs ε₁ near −3.5 and a small ε₂.", "The remaining notes are on the crystal's structure and ground state.", "The Fe ions lie on a symmetry axis and, by a rough count from the net moment, may have their d level partly filled, and no run started from a Jahn–Teller distortion that alternates from ion to ion. So r²SCAN+U could have missed a gap that needs such a distortion, or an order of the orbitals or charges.", "The crystal comes out as a metal with its U, which suits insulators: a U favours moments, and an order of charges or orbitals that would open a gap can be missed."]}, "run_times": {"this_property": ["r²SCAN+U single point with independent-particle optics (20 atoms, 8×8×8 k-mesh, 223 bands, k·p interpolation between the k-points, spin-polarised): 65 s on 16 vCPUs (AMD EPYC)."]}}